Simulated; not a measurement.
{"series": "Ions by the loss of CO from M(CO)5(CNMe), in the gas", "what_changes": "the central atom, M", "about": "These values are gathered from the members' own records, and the series may have further members that aren't given here. A pair of members is compared in the methods that have both. The methods disagree on it if two put it in opposite orders, each by more than any stated margin, and it's otherwise too close to tell if one is within that margin. Signs are counted likewise. A percentage is null where the mean size is within the margin. Agreement between methods doesn't show that they're right.", "quantities": [{"quantity": "the threshold at 0 K of dissociative ionisation, in eV", "methods_and_checks": ["A threshold is the least energy that an electron has to bring for the parts at rest, with no barrier or resonance calculated, and a negative one means that the step gives out energy. Single points in PySCF, in a triple-zeta basis with diffuse functions (quadruple zeta for CCSD(T)), on ωB97X-D3(BJ) structures, with a shared spin–orbit shift and, unless the value is vertical, zero-point energy. A member may never have been made. Each ion has the lowest form that any start reached. Other isomers weren't searched for, and may lie lower. The check that follows covers only the members that are marked as within it. On 16 measured thresholds of dissociative ionisation (of halomethanes, three hydrides and three carbonyls), ωB97M-V is off by a mean of 0.25 eV (2.1%), which passes the limit of 3% that was set beforehand, as do its trends."], "members": [{"member": "e⁻ + Cr(CO)5(CNMe) → Cr(CO)4(CNMe)⁺ + CO + 2 e⁻", "note": "It's within the check. The methods disagree on the spin of Cr(CO)4(CNMe)⁺: the doublet is lower in r²SCAN-D4 and B2GP-PLYP-D3(BJ), by up to 0.39 eV. The relaxed Cr(CO)4(CNMe)⁺ is taken as the quartet in every method. ωB97M-V lies 0.76 eV outside the other functionals' range for this value, so the main value is unsure. In smaller compounds of transition metals where it did so, CCSD(T) usually lay towards the others. Its own record has more doubts.", "ωB97M-V": 8.13, "PBE0-D3(BJ)": 8.89, "r²SCAN-D4": 9.49, "B2GP-PLYP-D3(BJ)": 10.43}, {"member": "e⁻ + Mo(CO)5(CNMe) → Mo(CO)4(CNMe)⁺ + CO + 2 e⁻", "note": "ωB97M-V lies 0.59 eV outside the other functionals' range for this value, so the main value is unsure. In smaller compounds of transition metals where it did so, CCSD(T) usually lay towards the others.", "ωB97M-V": 8.58, "PBE0-D3(BJ)": 9.18, "r²SCAN-D4": 9.35, "B2GP-PLYP-D3(BJ)": 9.31}, {"member": "e⁻ + W(CO)5(CNMe) → W(CO)4(CNMe)⁺ + CO + 2 e⁻", "note": "ωB97M-V lies 0.59 eV outside the other functionals' range for this value, so the main value is unsure. In smaller compounds of transition metals where it did so, CCSD(T) usually lay towards the others.", "ωB97M-V": 8.92, "PBE0-D3(BJ)": 9.5, "r²SCAN-D4": 9.67, "B2GP-PLYP-D3(BJ)": 9.55}], "agreement": {"margin": 0.05, "all methods": {"on_each_member's_sign": {"agree": 3, "disagree": 0}, "on_each_pair's_order": {"agree": 1, "disagree": 2}}, "PBE0-D3(BJ) against ωB97M-V": {"on_each_member's_sign": {"agree": 3, "disagree": 0}, "on_each_pair's_order": {"agree": 3, "disagree": 0}, "mean_difference": 0.647, "mean_absolute_difference_as_percent_of_the_mean_size": 7.6, "mean_absolute_difference_in_changes_between_members_as_percent_of_their_mean_size": 22.8}, "r²SCAN-D4 against ωB97M-V": {"on_each_member's_sign": {"agree": 3, "disagree": 0}, "on_each_pair's_order": {"agree": 2, "disagree": 1}, "mean_difference": 0.96, "mean_absolute_difference_as_percent_of_the_mean_size": 11.2, "mean_absolute_difference_in_changes_between_members_as_percent_of_their_mean_size": 77.2}, "B2GP-PLYP-D3(BJ) against ωB97M-V": {"on_each_member's_sign": {"agree": 3, "disagree": 0}, "on_each_pair's_order": {"agree": 1, "disagree": 2}, "mean_difference": 1.22, "mean_absolute_difference_as_percent_of_the_mean_size": 14.3, "mean_absolute_difference_in_changes_between_members_as_percent_of_their_mean_size": 211.4}}}, {"quantity": "the threshold at 0 K of dissociative attachment, with the electron on what remains, in eV", "methods_and_checks": ["A threshold is the least energy that an electron has to bring for the parts at rest, with no barrier or resonance calculated, and a negative one means that the step gives out energy. Single points in PySCF, in a triple-zeta basis with diffuse functions (quadruple zeta for CCSD(T)), on ωB97X-D3(BJ) structures, with a shared spin–orbit shift and, unless the value is vertical, zero-point energy. A member may never have been made. Each ion has the lowest form that any start reached. Other isomers weren't searched for, and may lie lower. Thresholds of attachment aren't checked against measurements."], "members": [{"member": "e⁻ + Cr(CO)5(CNMe) → Cr(CO)4(CNMe)⁻ + CO", "note": "The double hybrid lies 0.75 eV outside the other functionals' range for this value. Either side may be wrong, as where one determinant describes a species badly. In the reference determinant of B2GP-PLYP-D3(BJ), Cr(CO)4(CNMe)⁻ is a mixture of spins (⟨S²⟩ is 1.19, against 0.75 for a pure doublet), which makes B2GP-PLYP-D3(BJ) less sure.", "ωB97M-V": 0.27, "PBE0-D3(BJ)": 0.18, "r²SCAN-D4": -0.01, "B2GP-PLYP-D3(BJ)": 1.02}, {"member": "e⁻ + Mo(CO)5(CNMe) → Mo(CO)4(CNMe)⁻ + CO", "ωB97M-V": 0.3, "PBE0-D3(BJ)": 0.23, "r²SCAN-D4": 0.07, "B2GP-PLYP-D3(BJ)": 0.29}, {"member": "e⁻ + W(CO)5(CNMe) → W(CO)4(CNMe)⁻ + CO", "ωB97M-V": 0.29, "PBE0-D3(BJ)": 0.27, "r²SCAN-D4": 0.13, "B2GP-PLYP-D3(BJ)": 0.37}], "agreement": {"margin": 0.05, "all methods": {"on_each_member's_sign": {"agree": 2, "disagree": 0, "too_close_to_tell": 1}, "on_each_pair's_order": {"agree": 0, "disagree": 2, "too_close_to_tell": 1}}, "PBE0-D3(BJ) against ωB97M-V": {"on_each_member's_sign": {"agree": 3, "disagree": 0}, "on_each_pair's_order": {"agree": 0, "disagree": 0, "too_close_to_tell": 3}, "mean_difference": -0.06, "mean_absolute_difference_as_percent_of_the_mean_size": 20.9, "mean_absolute_difference_in_changes_between_members_as_percent_of_their_mean_size": null}, "r²SCAN-D4 against ωB97M-V": {"on_each_member's_sign": {"agree": 2, "disagree": 0, "too_close_to_tell": 1}, "on_each_pair's_order": {"agree": 0, "disagree": 0, "too_close_to_tell": 3}, "mean_difference": -0.223, "mean_absolute_difference_as_percent_of_the_mean_size": 77.9, "mean_absolute_difference_in_changes_between_members_as_percent_of_their_mean_size": null}, "B2GP-PLYP-D3(BJ) against ωB97M-V": {"on_each_member's_sign": {"agree": 3, "disagree": 0}, "on_each_pair's_order": {"agree": 0, "disagree": 0, "too_close_to_tell": 3}, "mean_difference": 0.273, "mean_absolute_difference_as_percent_of_the_mean_size": 97.7, "mean_absolute_difference_in_changes_between_members_as_percent_of_their_mean_size": null}}}]}